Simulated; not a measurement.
{"formula": "Ni2B", "space_group": "P-1", "property": "relaxed structure and formation energy", "method": {"name": "r²SCAN", "program": "dft", "known_error": "On alloys and other crystals with few anions or none in our tests, it missed measured formation enthalpies by 0.05 eV per atom and volumes by 1.5% on average. Its competing phases and elements may have used any of our builds. Put on one zero, their energies agreed within 0.13 meV per atom in nine of ten, but about one magnetic run in fifty ended in another state."}, "notes": ["A learned potential took the relaxation's first steps, and DFT finished it. No distortion of lower symmetry was looked for, except any that an order of spins or orbitals brings, so the crystal may be unstable against one.", "The hull is built from a list of measured and predicted phases of these elements, in the same method. Most of those were relaxed by a learned potential and then loosely by DFT, which in a few left the potential's cell as it was.", "In our tests the cohesive energies of 22 transition metals missed by 0.4 eV per atom on average, and a compound carries its elements' errors in proportion.", "The states at the Fermi level are averaged over about 0.1 eV.", "A label such as Ni1 counts that element's sites, in the structure's order.", "The formation energy is relative to ferromagnetic fcc Ni and α-rhombohedral B."], "values": {"formation_energy_eV_per_atom": -0.195, "energy_above_hull_meV_per_atom": 93, "cohesive_energy_eV_per_atom": 5.36, "band_gap_eV": 0.0, "states_at_fermi_level_per_eV_per_atom": 0.45, "unenhanced_sommerfeld_coefficient_mJ_per_K2_per_mol_of_atoms": 1.06, "density_g_per_cm3": 7.63, "volume_Å3_per_atom": 9.3, "magnetic_order": "none", "dimensions_of_bonding": 3, "is_polar": false, "nearest_neighbours_Å": {"B–B": 1.81, "Ni–B": 1.99}, "neighbours": {"Ni1": "3 B (1 at 1.99, 1 at 2.02 and 1 at 2.03 Å) and 8 Ni at 2.50 to 2.60 Å", "Ni2": "4 B at 1.99 to 2.10 Å and 8 Ni at 2.48 to 2.60 Å", "B": "1 B at 1.81 Å and 7 Ni at 1.99 to 2.10 Å"}, "lowest_mixture_of_other_formulas": [{"formula": "Ni5B2", "space_group": "C2/c", "share_of_atoms": 0.667, "formation_energy_eV_per_atom": -0.261, "structure_is_by_analogy": true}, {"formula": "Ni4B3", "space_group": "Pnma", "share_of_atoms": 0.333, "formation_energy_eV_per_atom": -0.283, "structure_is_from": "the Materials Project"}], "energy_above_that_mixture_meV_per_atom": 74}, "measured": ["Measured on Ni2B (I4/mcm): band gap 0 eV (metallic, no gap).", "Measured on Ni2B (CuAl2 type, I4/mcm): density 7.9 g/cm³.", "Measured on Ni2B (tetragonal, I4/mcm): formation enthalpy -63.8 kJ/mol (298 K).", "Measured on Ni2B (I4/mcm): volume 8.82 Å³/atom (diffraction)."], "structure": {"cell": {"a": 3.892, "b": 3.91, "c": 3.918, "alpha": 103.25, "beta": 102.05, "gamma": 97.4}, "sites": [["Ni", "2i", 0.0539, 0.3051, 0.2222], ["Ni", "2i", 0.4485, 0.189, 0.7872], ["B", "2i", 0.408, 0.6603, 0.6448]], "relaxed_in": "r²SCAN", "before_relaxation": {"source": "a calculated one from the Alexandria database", "space_group": "P-1", "cell": {"a": 3.93, "b": 3.946, "c": 3.957, "alpha": 103.34, "beta": 102.02, "gamma": 97.18}, "sites": [["Ni", "2i", 0.053, 0.3052, 0.2233], ["Ni", "2i", 0.4473, 0.1882, 0.7867], ["B", "2i", 0.4101, 0.6591, 0.6451]]}}, "notes_on_the_results": {"notes": ["The crystal lies 93 meV per atom above another structure of this formula, a measured one (COD 1511265) in space group I4/mcm. That structure has a formation energy of −0.288 eV per atom and 8.5 Å³ per atom, and is listed with 6 atoms in its primitive cell. On its own mesh of k-points, that structure's gap is zero in r²SCAN.", "No lower state came from starting with parallel or opposed spins."]}, "run_times": {"relaxation_and_ground_state": ["The learned potential PET-OMat, first guess at the structure, which DFT may not use (6 atoms): 7 s on 4 vCPUs (Intel Xeon).", "r²SCAN single point, 5 runs (6 atoms): from 19 s (180 k-points, spin-polarised) to 23 s (672 k-points, light settings) on 4 vCPUs (Intel Xeon), summing to 1.7 min.", "r²SCAN single point, 9 runs: from 9 s (6 atoms, 1,638 k-points) to 27 s (12 atoms, 336 k-points, spin-polarised, light settings) on 16 vCPUs (Intel Xeon), summing to 2.4 min.", "r²SCAN relaxation (6 atoms, 784 k-points, 7 steps): 19 s on 16 vCPUs (Intel Xeon).", "r²SCAN single point with band energies, 2 runs (6 atoms, 864 k-points): 13 s (bands at 994 k-points) and 15 s (bands at 993 k-points) on 16 vCPUs (Intel Xeon).", "Together these used 58 vCPU-minutes."]}}